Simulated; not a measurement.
{"molecule": "ZnMe2(NCMe)", "what": "The cross section and rate for the ionisation of (acetonitrile)dimethylzinc by electrons, with its polarisability, in the gas", "formula": "C4H9NZn", "ligands": {"Me": "methyl", "NCMe": "acetonitrile"}, "about": "Each species is calculated as one molecule in vacuum, in its lowest form found. Molecules are chosen to fill series, and some have never been made.", "series": ["The ions of Zn(NCMe)X2, in the gas", "The ions of ZnMe2L (L neutral), in the gas"], "method": {"structure": "The lowest form found of the neutral, a singlet, from starts that the learned potential OrbMol-v2 proposed. It was relaxed in ωB97X-D3(BJ), in PySCF.", "cross_section": "The binary-encounter-Bethe (BEB) model of Kim and Rudd (Phys. Rev. A 50, 3954), a formula with no fitted constant, on the binding and kinetic energies of Hartree–Fock orbitals from PySCF 2.15.1. Those are in def2-TZVP. The level with the largest share (100%) of the orbital that ωB97X-D3(BJ)'s ion lacks is moved to ωB97M-V's vertical ionisation energy, as is any that lies above that, and the others keep Hartree–Fock's energies, which are often too deep. The rates depend strongly on those levels, so they're rougher than the peak. It's the total over all the ions that a collision gives, but leaves out excitation followed by autoionisation. Orbitals of like energies are listed together. Atoms beyond Ne have that basis uncontracted, and SBKJC core potentials, after Huo and Kim (Chem. Phys. Lett. 319, 576). Ionisation from those cores is left out.", "on_G₀W₀'s_levels": "The same sum, on ωB97X-D3(BJ)'s orbitals in that basis, with their binding energies from PySCF's G₀W₀ (density-fitted, by analytic continuation), and with no level moved. Each estimates a band of the photoelectron spectrum, without spin–orbit coupling, though beyond about 20 eV a real band often breaks up into satellites. Levels that DFT puts deeper than 40 eV only keep DFT's energies, and are marked so. A level's make-up is Löwdin's, in the free atoms' orbitals.", "dipole_and_polarisability": "ωB97M-V without its VV10 term, in PySCF, with all electrons in x2c-TZVPPall and diffuse functions. The polarisability is the electronic part alone, from the dipole in small static fields."}, "checks_against_measurements": ["On 13 measured peak cross sections of main-group molecules (etchants, CO2 and halides of Si, Ga, Ge and Sn), BEB on Hartree–Fock's levels is off by a mean of 1.54 Å² (20.6%), and it misses the limits that were set beforehand (20% in values, 50% in their differences, and 85% of those with the right sign). Its mean signed error is -9.8%, and its largest is 3.71 Å². Its differences between related molecules are 38% off, and 10 of the 11 that are clearly not zero have the right sign. On those 13, BEB on G₀W₀'s levels is off by 22.7%, and misses the limits too. On 7 more (alcohols, oxides of nitrogen and C2H2), which are too few to judge, the two are off by 12.5% and 20.6%, or 16.1% and 19.5% with a rough value for SiMe4.", "The rates, and the cross sections away from the peak, aren't checked.", "On 240 measured photoelectron bands up to 20 eV, of 50 small closed-shell molecules with no metal (matched in order), G₀W₀ is off by a mean of 0.24 eV (1.6%) and at most 1.0 eV, which passes the limit of 3% that was set beforehand. On 58 measured first bands of closed shells, many with heavy atoms, G₀W₀ is off by a mean of 0.15 eV (1.3%) and at most 0.5 eV, which passes the limit of 3% that was set beforehand. Radicals' aren't checked.", "On 16 measured polarisabilities (of hydrides, halides, three metallocenes and OsO4), ωB97M-V is off by a mean of 0.31 Å³ (3.6%), which passes the limit of 6% that was set beforehand, as do its trends. It had no case like this one, so this counts as unchecked."], "vertical_ionisation_energy_eV": {"ωB97M-V": 8.57, "PBE0-D3(BJ)": 8.3, "r²SCAN-D4": 8.2, "B2GP-PLYP-D3(BJ)": 8.45, "CCSD(T)": 8.57}, "Hartree–Fock_orbitals_[binding_eV,kinetic_eV,electrons]": [[9.0, 31.1, 2, "moved to the ionisation energy"], [10.6, 37.8, 2], [13.3, 32.3, 6], [13.4, 27.0, 2], [13.5, 35.2, 2], [13.6, 30.1, 2], [16.5, 55.6, 2], [17.6, 26.6, 4], [19.5, 98.7, 2], [19.7, 227.2, 2], [20.1, 292.9, 8], [23.5, 33.3, 2], [23.9, 47.2, 2], [28.8, 38.3, 2], [34.1, 60.4, 2], [104.6, 151.2, 6], [156.9, 79.2, 2], [305.6, 435.9, 8], [424.4, 602.1, 2]], "BEB_cross_section_Å²": {"10 eV": 0.284, "12 eV": 0.823, "15 eV": 2.26, "20 eV": 5.38, "30 eV": 10.2, "50 eV": 14.2, "70 eV": 15.2, "100 eV": 14.9, "200 eV": 12.2, "500 eV": 7.49, "1000 eV": 4.67}, "its_peak": {"eV": 78, "Å²": 15.2}, "BEB_rate_coefficient_for_Maxwellian_electrons_m³_per_s": {"kT = 2 eV": {"value": 4.6e-16, "with_the_methods'_highest_and_lowest_ionisation_energies": [4.6e-16, 5.5e-16]}, "kT = 3 eV": {"value": 3.3e-15, "with_the_methods'_highest_and_lowest_ionisation_energies": [3.3e-15, 3.7e-15]}, "kT = 5 eV": {"value": 2e-14, "with_the_methods'_highest_and_lowest_ionisation_energies": [2e-14, 2.1e-14]}, "kT = 10 eV": {"value": 1e-13, "with_the_methods'_highest_and_lowest_ionisation_energies": [1e-13, 1.1e-13]}}, "on_G₀W₀'s_levels": {"G₀W₀_levels_[binding_eV,kinetic_eV,electrons,make-up]": [[8.7, 32.9, 2, "88% C 2p"], [10.1, 52.9, 2, "54% C 2p, 26% Zn 4s"], [12.5, 47.9, 4, "52% C 2p, 38% H 1s"], [12.8, 28.2, 4, "56% C 2p, 36% H 1s"], [13.1, 42.7, 2, "47% N 2p, 39% C 2p"], [13.2, 38.1, 2, "45% N 2p, 41% C 2p"], [14.4, 93.3, 2, "46% N 2p"], [15.5, 277.0, 6, "92% Zn 3d"], [15.6, 303.2, 2, "99% Zn 3d"], [15.7, 248.5, 2, "80% Zn 3d"], [16.7, 27.6, 4, "63% C 2p, 27% H 1s"], [18.1, 41.2, 2, "55% C 2p"], [20.7, 33.8, 2, "54% C 2s, 44% H 1s"], [21.0, 38.5, 2, "51% C 2s, 39% H 1s"], [25.6, 39.8, 2, "47% C 2s, 24% C 2p"], [29.2, 61.2, 2, "42% N 2s, 31% C 2s"], [89.1, 150.6, 6, "100% Zn 3p", "DFT's"], [136.3, 78.8, 2, "99% Zn 3s", "DFT's"], [279.7, 435.4, 8, "100% C 1s", "DFT's"], [392.9, 601.3, 2, "99% N 1s", "DFT's"]], "BEB_cross_section_Å²": {"10 eV": 0.251, "12 eV": 0.802, "15 eV": 2.43, "20 eV": 5.84, "30 eV": 11.0, "50 eV": 15.3, "70 eV": 16.4, "100 eV": 16.2, "200 eV": 13.4, "500 eV": 8.32, "1000 eV": 5.21}, "its_peak": {"eV": 78, "Å²": 16.5}, "BEB_rate_coefficient_for_Maxwellian_electrons_m³_per_s": {"kT = 2 eV": 4.7e-16, "kT = 3 eV": 3.5e-15, "kT = 5 eV": 2.2e-14, "kT = 10 eV": 1.1e-13}, "agreement": "Its first level, at 8.65 eV, is 1% above ωB97M-V's vertical ionisation energy. Its peak is 8% above that on Hartree–Fock's levels, and its rate at kT = 3 eV is 6% above theirs."}, "in_ωB97M-V": {"dipole_moment_D": 6.15, "mean_polarisability_Å³": 12.6}, "atoms_in_ωB97X-D3(BJ)_Å": "Zn 0.000 0.000 0.000; C -0.267 -0.628 1.835; H -0.509 0.214 2.507; H -1.115 -1.333 1.887; H 0.615 -1.141 2.252; C 0.641 0.468 -1.791; H 1.675 0.138 -1.984; H 0.609 1.561 -1.947; H -0.001 0.015 -2.567; C -4.510 2.205 -0.944; C -3.254 1.538 -0.598; N -2.269 1.015 -0.328; H -4.454 2.591 -1.972; H -5.343 1.492 -0.869; H -4.688 3.042 -0.253", "run_times": ["ωB97X-D3(BJ) relaxations of a neutral species, with its vibrations, and its single points in four functionals and with spin–orbit coupling, and its ions at that structure, its Hartree–Fock orbitals and its dipole in small fields, in PySCF (15 atoms): 535 s on 8 vCPUs (AMD EPYC).", "ωB97X-D3(BJ) single points of a neutral and its cation, with the neutral's Hartree–Fock orbitals and G0W0 levels, in PySCF (15 atoms): 118 s on 4 vCPUs (Intel Xeon)."]}